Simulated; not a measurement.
{"formula": "Ba3SrAm2Ir2O12", "space_group": "P-4", "property": "Bader charges", "method": {"name": "r²SCAN, with Bader's analysis of the density", "program": "our DFT code", "known_error": "In our tests on over 100 crystals, our DFT code's and VASP's mean charges of an element differed by 0.01 e in the median, and by about 0.3 e at most, in perchlorates, where our DFT code's match a calculation with all the electrons."}, "notes": ["A Bader charge is not an oxidation state: in a salt it's usually smaller, and in an alloy it also counts how the atoms share the space.", "Our own script averages the atoms' charges, and gives any maximum of the density on a bond between two like atoms of a non-metal or metalloid to those atoms.", "Electrons between the atoms, as in an electride, count as an atom's unless the density has a maximum there.", "The values leave out spin–orbit coupling.", "The remaining notes are on the crystal's structure and ground state.", "Nearly all the compounds of Am from which the hull is built are copies of like elements' compounds, so a missing competing phase is likelier than usual.", "A partly filled 5f shell has several states in r²SCAN, and a calculation can end in one that is up to 0.1 eV per atom above the lowest, with another gap and another ranking of the magnetic orders. In our tests against measurement, r²SCAN bound trivalent americium too weakly, by about 0.8 eV for each Am atom, and tetravalent by 0.4. So it can make americium divalent where it really isn't.", "The ground state's moments on americium are the spins alone, without the orbital moments that spin–orbit coupling brings. In trivalent americium, the usual kind, the orbital moment cancels the spin, so americium may really have no moment.", "r²SCAN puts the filled 5f levels of americium too high and the empty ones too low, which can close a gap, and then makes its magnetic order unreliable.", "Without a U, r²SCAN can turn an insulating oxide or halide with moments into a metal.", "The magnetic orders were compared without spin–orbit coupling, which is strong on Ir, and can change which is lowest.", "r²SCAN can give a metal moments that are too large, or that the real one lacks, and can choose the wrong order."], "structure": {"cell": {"a": 5.888, "c": 8.452}, "sites": [["Ba", "1a", 0, 0, 0], ["Ba", "1b", 0, 0, 0.5], ["Ba", "1c", 0.5, 0.5, 0], ["Sr", "1d", 0.5, 0.5, 0.5], ["Am", "2g", 0, 0.5, 0.2515], ["Ir", "2g", 0, 0.5, 0.7479], ["O", "2g", 0, 0.5, 0.5145], ["O", "2g", 0, 0.5, 0.9842], ["O", "4h", 0.2037, 0.23, 0.7493], ["O", "4h", 0.2753, 0.6991, 0.7423]], "relaxed_in": "r²SCAN", "starting_structure": "a guess, made by putting other elements into another crystal's structure, with its cell estimated from like compounds, by learned potentials and a fit to DFT's volumes"}, "values": {"mean_charges_e": {"Ba": 1.57, "Sr": 1.64, "Am": 2.17, "Ir": 1.86, "O": -1.2}, "mean_basin_volumes_Å3": {"Ba": 22.3, "Sr": 17.4, "Am": 15.4, "Ir": 11.7, "O": 12.9}}, "ground_state": {"method": "r²SCAN", "program": "our DFT code", "energy_above_hull_meV_per_atom": 8, "magnetic_order": "ferrimagnetic"}, "notes_on_the_results": {"notes": ["The remaining notes are on the crystal's structure and ground state.", "The crystal's relaxation began in space group P1 with 20 atoms in the primitive cell, and ended within 0.03 Å of the higher symmetry of space group P-4."]}, "run_times": {"this_property": ["Our DFT code, r²SCAN single point with Bader charges (20 atoms, 288 k-points, spin-polarised): 7.1 min on 16 vCPUs (Intel Xeon)."]}}